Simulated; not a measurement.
{"material": "amorphous SiO₂/largely crystalline HfO₂ with an oxide layer of 75% Ta and 25% Cs", "family": "dipole layers between amorphous silica and largely crystalline hafnia", "design": {"dopant": "Ta", "codopant": "Cs", "share": 25}, "added_cations_1e14_per_cm2": {"Cs": 1.81, "Ta": 5.44}, "method": "Learned potentials made this structure. NEP89 quenched the two films, and PET-MAD relaxed them, and then, with every mass set to 25 u, melted the middle of the stack at 5000 K, held it at 3200 K for 4.5 ps, cooled it to 1400 K in 9 ps and then to 100 K, and relaxed it. r²SCAN at 500 eV (PAW, Γ point, dipole correction) then relaxed it for up to 12 steps, towards 0.12 eV/Å. Atoms tagged 0 stayed where the potentials put them, and those tagged 2 moved as one body. The undoped stacks' and crystalline oxides' values were calculated beforehand in the DFT code, with the same PAW files. A threshold shift is the vacuum step of a blank, which is the same stack with a layer of HfO₂, less this stack's.", "check_against_measurements": "This method missed its check: for six elements, differences between mean shifts were 0.32 V off, where 0.25 was allowed and predicting no change gives 0.44. That supports a large change's direction, and not its size. The other quantities are unchecked. No measured shift was compared for Cs.", "limits": "There is no silicon channel, gate metal or fixed charge, and the layer was put at the interface by hand. The potentials have no explicit long-range electrostatics. PET-MAD's energies favour large dipoles more than r²SCAN's do, so it probably exaggerates differences between layers. The slab's free faces can set its gap. The melt's height is fixed by an assumed volume for each oxide, which the added thickness mostly repeats.", "note": "This is one small glass. Its step scatters from glass to glass by 0.6 to 1.2 V, depending on the layer, so only the mean of many is a prediction. A state's shares are as the DFT code divides it among the atoms, and another division would give other shares.", "zero_of_the_shifts": "The blank only adds HfO₂ to HfO₂, which should shift nothing, yet its vacuum step lies 0.26 ± 0.05 V from that of the stack with no layer, for an unknown cause. So the zero of these shifts is unsure by about that much, and those from the blank were mostly more negative than the measured ones.", "threshold_shift_of_all_cells_V": {"mean": -0.837, "standard_error": 0.093, "cells": 128, "mean_from_the_stack_with_no_layer": -0.572}, "r2SCAN": {"vacuum_step_hafnia_less_silica_eV": -0.733, "slab_gap_eV": 3.782, "highest_filled_state_shares": {"O": 0.96, "Si": 0.0, "Hf": 0.04, "Cs": 0.0, "Ta": 0.0}, "lowest_empty_state_shares": {"O": 0.33, "Si": 0.01, "Hf": 0.01, "Cs": 0.0, "Ta": 0.65}, "threshold_shift_V": -0.412, "largest_force_left_eV_per_angstrom": 0.1, "dopants": {"Cs": {"effective_coordination_number": 5.24, "oxygen_bond_angstrom": 3.082, "share_of_its_oxygens_on_Si": 0.33, "share_of_its_oxygens_on_Hf": 0.25}, "Ta": {"effective_coordination_number": 4.59, "oxygen_bond_angstrom": 1.913, "share_of_its_oxygens_on_Si": 0.18, "share_of_its_oxygens_on_Hf": 0.41}}, "Si_O_Si_bridges": 46, "oxygens_on_one_Si": 4, "O_O_bonds": 0}, "structure_from_the_learned_potentials": {"cell_angstrom": [10.5, 10.5, 30.0], "elements": "O O O O O O O O O Si O O Si Si O Si Si Si O O O O O O O Si O O O O O Si O O O O O O O O O O Si Si Si O Si O O O Si O O O Si Si O O Si Si Si O Si O Si Si O O Si O Si Si O Hf O O Hf Hf Hf O O Hf Hf O O O O Hf O O O O Hf Hf Hf Hf Hf O O O O Hf Hf O O O Hf O Hf O O O Hf Hf O O Hf O O Hf O Hf O O O Hf Hf O O O O O O Hf O O O O O O O O O O Cs Ta Ta Ta O O O O O O O O O Ta O Cs O O Ta O Ta O O O", "tags": "011011101101010001010010001001110010000111001101111111010001000001001111211122121221111211221111112221122222122211212222221212211111221222121111111111111111111111111111", "positions_angstrom": [[2.528, 2.356, 7.808], [2.845, 7.541, 10.981], [9.527, 0.395, 10.558], [9.384, 2.866, 5.535], [3.08, 2.265, 12.286], [2.793, 4.675, 11.053], [0.801, 6.247, 10.411], [5.701, 1.542, 8.194], [4.879, 1.896, 10.51], [2.428, 8.444, 9.656], [9.777, 0.232, 5.805], [1.586, 6.077, 12.904], [1.121, 2.605, 8.582], [0.236, 5.133, 13.074], [4.651, 5.591, 5.266], [5.046, 5.304, 8.42], [5.757, 1.38, 6.581], [10.01, 9.524, 9.793], [10.267, 6.33, 7.621], [5.112, 3.009, 18.979], [6.161, 8.542, 7.923], [0.676, 4.146, 8.426], [7.897, 6.318, 15.197], [8.3, 8.687, 6.254], [2.06, 7.514, 8.406], [2.782, 2.344, 6.19], [4.807, 0.039, 12.363], [6.246, 7.569, 5.48], [6.214, 5.723, 7.388], [9.427, 8.123, 10.475], [1.153, 9.439, 9.914], [2.111, 6.149, 11.36], [2.756, 3.814, 5.502], [6.211, 10.37, 6.106], [7.49, 2.15, 9.96], [10.495, 1.789, 7.741], [9.468, 9.701, 8.26], [2.093, 6.323, 6.096], [4.251, 1.66, 5.968], [3.824, 9.134, 9.193], [1.439, 2.416, 10.174], [5.881, 8.648, 10.62], [6.706, 8.83, 6.426], [8.045, 3.649, 6.122], [6.073, 9.525, 11.955], [5.7, 2.543, 12.897], [3.29, 5.213, 6.084], [7.241, 0.058, 11.603], [0.764, 3.699, 12.392], [4.848, 6.655, 9.296], [4.606, 1.65, 12.061], [5.628, 4.038, 9.259], [8.401, 2.197, 12.372], [9.545, 5.947, 12.249], [1.117, 7.121, 7.135], [7.236, 2.424, 13.501], [1.428, 1.684, 5.541], [7.371, 4.934, 5.294], [9.78, 4.975, 8.387], [2.034, 3.251, 11.45], [6.162, 5.963, 5.783], [6.855, 2.518, 6.145], [9.676, 9.382, 6.689], [8.59, 4.231, 7.562], [10.389, 1.69, 6.109], [5.212, 8.25, 9.213], [3.717, 4.89, 7.614], [0.492, 8.458, 6.444], [8.213, 1.208, 11.078], [9.011, 5.501, 9.726], [5.961, 2.467, 9.468], [9.744, 6.534, 10.741], [3.505, 9.074, 24.734], [3.487, 4.098, 19.558], [1.804, 2.973, 19.062], [7.236, 9.003, 16.1], [1.756, 2.673, 24.304], [1.757, 7.922, 24.302], [0.043, 4.187, 19.401], [7.008, 6.633, 24.671], [3.525, 2.733, 20.964], [3.505, 5.258, 23.204], [5.256, 7.921, 24.303], [1.684, 10.483, 19.151], [0.002, 2.807, 20.882], [4.635, 1.376, 15.844], [5.123, 5.476, 19.07], [0.01, 0.008, 23.203], [5.339, 8.22, 19.022], [3.429, 9.286, 17.149], [0.004, 3.824, 24.728], [5.255, 9.388, 22.914], [1.72, 1.466, 20.583], [5.273, 1.604, 20.545], [5.224, 6.881, 20.573], [10.446, 9.247, 18.73], [6.847, 4.321, 19.225], [6.87, 5.505, 21.0], [0.007, 6.634, 24.67], [3.508, 1.384, 24.676], [1.757, 4.137, 22.912], [6.968, 9.398, 19.474], [3.55, 9.458, 19.206], [8.759, 9.392, 22.91], [1.758, 1.411, 22.722], [8.76, 6.663, 22.716], [8.756, 2.671, 24.297], [0.007, 9.075, 24.728], [8.866, 1.554, 20.649], [7.004, 3.822, 24.724], [5.253, 1.409, 22.716], [7.008, 1.382, 24.667], [8.728, 6.885, 20.576], [1.717, 6.917, 20.617], [5.256, 6.66, 22.719], [8.741, 5.263, 19.362], [5.255, 2.672, 24.298], [8.756, 4.14, 22.909], [8.762, 1.412, 22.714], [0.006, 5.257, 23.202], [1.759, 6.659, 22.719], [7.007, 0.006, 23.202], [0.002, 0.298, 21.103], [3.506, 3.825, 24.73], [1.75, 7.925, 18.734], [7.005, 5.257, 23.202], [3.506, 0.007, 23.208], [0.119, 5.501, 21.043], [10.267, 0.14, 17.09], [2.505, 6.575, 16.208], [3.442, 5.498, 21.058], [3.507, 0.247, 20.99], [1.759, 9.386, 22.91], [8.758, 7.924, 24.299], [7.012, 0.25, 21.06], [3.506, 6.632, 24.674], [0.007, 1.383, 24.674], [5.254, 4.139, 22.908], [10.498, 8.024, 20.551], [7.007, 9.073, 24.727], [7.121, 2.737, 20.491], [1.742, 5.497, 18.998], [8.754, 0.176, 19.12], [6.985, 8.026, 20.948], [4.608, 4.174, 15.774], [8.969, 1.411, 17.344], [3.539, 8.243, 15.619], [6.042, 0.316, 15.711], [5.248, 0.194, 19.108], [7.152, 1.042, 14.375], [10.336, 5.074, 17.21], [3.439, 8.033, 20.708], [10.426, 7.966, 17.075], [9.212, 2.667, 18.756], [7.541, 3.718, 14.407], [6.627, 8.475, 13.084], [2.368, 8.831, 14.458], [8.671, 4.572, 15.784], [5.074, 9.332, 14.947], [1.594, 1.064, 14.908], [8.557, 8.185, 18.971], [9.343, 2.675, 16.016], [1.063, 6.57, 17.361], [5.085, 6.895, 15.272], [6.686, 7.757, 14.876], [10.224, 4.884, 14.547], [7.154, 0.947, 17.178], [7.451, 4.376, 17.209]]}, "structure_after_r2SCAN": {"cell_angstrom": [10.5, 10.5, 30.0], "elements": "O O O O O O O O O Si O O Si Si O Si Si Si O O O O O O O Si O O O O O Si O O O O O O O O O O Si Si Si O Si O O O Si O O O Si Si O O Si Si Si O Si O Si Si O O Si O Si Si O Hf O O Hf Hf Hf O O Hf Hf O O O O Hf O O O O Hf Hf Hf Hf Hf O O O O Hf Hf O O O Hf O Hf O O O Hf Hf O O Hf O O Hf O Hf O O O Hf Hf O O O O O O Hf O O O O O O O O O O Cs Ta Ta Ta O O O O O O O O O Ta O Cs O O Ta O Ta O O O", "tags": "011011101101010001010010001001110010000111001101111111010001000001001111211122121221111211221111112221122222122211212222221212211111221222121111111111111111111111111111", "positions_angstrom": [[2.528, 2.356, 7.808], [2.795, 7.522, 11.008], [9.463, 0.388, 10.581], [9.384, 2.866, 5.535], [2.963, 2.264, 12.295], [2.693, 4.678, 11.093], [0.738, 6.282, 10.41], [5.701, 1.542, 8.194], [4.707, 1.916, 10.435], [2.401, 8.432, 9.676], [9.777, 0.232, 5.805], [1.455, 6.072, 12.927], [1.121, 2.605, 8.582], [0.08, 5.143, 13.087], [4.651, 5.591, 5.266], [5.046, 5.304, 8.42], [5.757, 1.38, 6.581], [9.977, 9.53, 9.805], [10.267, 6.33, 7.621], [4.586, 3.018, 18.863], [6.161, 8.542, 7.923], [0.676, 4.146, 8.426], [7.544, 6.439, 15.248], [8.3, 8.687, 6.254], [2.06, 7.514, 8.406], [2.782, 2.344, 6.19], [4.695, 0.042, 12.27], [6.246, 7.569, 5.48], [6.214, 5.723, 7.388], [9.365, 8.136, 10.454], [1.12, 9.429, 9.922], [2.016, 6.154, 11.394], [2.756, 3.814, 5.502], [6.211, 10.37, 6.106], [7.38, 2.111, 10.049], [10.495, 1.789, 7.741], [9.468, 9.701, 8.26], [2.093, 6.323, 6.096], [4.251, 1.66, 5.968], [3.805, 9.121, 9.214], [1.374, 2.417, 10.181], [5.859, 8.616, 10.637], [6.706, 8.83, 6.426], [8.045, 3.649, 6.122], [5.971, 9.516, 11.972], [5.584, 2.551, 12.771], [3.29, 5.213, 6.084], [7.198, -0.009, 11.668], [0.644, 3.704, 12.41], [4.837, 6.653, 9.29], [4.47, 1.648, 11.993], [5.618, 4.039, 9.26], [8.301, 2.137, 12.453], [9.441, 5.965, 12.214], [1.117, 7.121, 7.135], [7.062, 2.444, 13.489], [1.428, 1.684, 5.541], [7.371, 4.934, 5.294], [9.78, 4.975, 8.387], [1.922, 3.261, 11.475], [6.162, 5.963, 5.783], [6.855, 2.518, 6.145], [9.676, 9.382, 6.689], [8.59, 4.231, 7.562], [10.389, 1.69, 6.109], [5.199, 8.246, 9.216], [3.717, 4.89, 7.614], [0.492, 8.458, 6.444], [8.136, 1.166, 11.142], [8.981, 5.496, 9.702], [5.886, 2.459, 9.486], [9.674, 6.55, 10.723], [2.96, 9.075, 24.614], [2.968, 4.102, 19.435], [1.267, 2.998, 18.956], [6.676, 9.125, 16.331], [1.211, 2.674, 24.184], [1.212, 7.923, 24.182], [-0.476, 4.214, 19.326], [6.463, 6.634, 24.55], [2.993, 2.74, 20.836], [2.96, 5.259, 23.083], [4.712, 7.922, 24.182], [1.149, 10.513, 19.05], [-0.528, 2.82, 20.795], [4.184, 1.501, 15.633], [4.608, 5.49, 18.934], [-0.535, 0.009, 23.083], [4.781, 8.228, 18.899], [2.904, 9.393, 17.026], [-0.541, 3.825, 24.607], [4.71, 9.389, 22.794], [1.182, 1.493, 20.47], [4.75, 1.609, 20.414], [4.688, 6.885, 20.451], [9.908, 9.292, 18.63], [6.321, 4.329, 19.095], [6.33, 5.504, 20.875], [-0.538, 6.635, 24.55], [2.963, 1.385, 24.556], [1.212, 4.138, 22.792], [6.429, 9.391, 19.323], [3.014, 9.481, 19.116], [8.214, 9.393, 22.79], [1.214, 1.412, 22.602], [8.215, 6.664, 22.596], [8.211, 2.672, 24.177], [-0.538, 9.076, 24.608], [8.329, 1.554, 20.534], [6.459, 3.823, 24.603], [4.708, 1.41, 22.596], [6.463, 1.383, 24.547], [8.197, 6.897, 20.464], [1.204, 6.934, 20.516], [4.711, 6.661, 22.598], [8.215, 5.273, 19.271], [4.71, 2.673, 24.177], [8.211, 4.142, 22.789], [8.217, 1.413, 22.594], [-0.539, 5.258, 23.082], [1.214, 6.66, 22.599], [6.462, 0.007, 23.081], [-0.547, 0.293, 20.967], [2.962, 3.826, 24.61], [1.278, 7.966, 18.629], [6.461, 5.258, 23.082], [2.962, 0.008, 23.088], [-0.405, 5.518, 20.938], [9.745, 0.168, 16.989], [2.053, 6.69, 16.093], [2.918, 5.501, 20.93], [2.979, 0.258, 20.863], [1.214, 9.387, 22.79], [8.213, 7.925, 24.178], [6.469, 0.25, 20.925], [2.961, 6.634, 24.554], [-0.538, 1.384, 24.554], [4.709, 4.14, 22.788], [9.984, 8.023, 20.416], [6.462, 9.074, 24.607], [6.596, 2.746, 20.355], [1.219, 5.531, 18.883], [8.202, 0.196, 18.978], [6.441, 8.029, 20.81], [4.143, 4.266, 15.364], [8.477, 1.474, 17.241], [3.121, 8.354, 15.517], [5.599, 0.452, 15.679], [4.714, 0.214, 18.962], [6.867, 1.104, 14.421], [9.832, 5.152, 17.131], [2.914, 8.052, 20.621], [9.948, 8.01, 16.978], [8.728, 2.683, 18.676], [7.294, 3.812, 14.296], [6.404, 8.518, 13.186], [2.005, 8.935, 14.301], [8.33, 4.667, 15.765], [4.699, 9.425, 14.886], [1.136, 1.148, 14.877], [8.04, 8.195, 18.869], [8.969, 2.752, 15.971], [0.622, 6.646, 17.259], [4.698, 6.993, 15.292], [6.307, 7.874, 15.007], [9.976, 4.93, 14.529], [6.606, 1.212, 17.138], [7.017, 4.397, 17.092]]}, "run_times": ["melt and quench of 2 cells with the learned potential PET-MAD, 64 runs (168 atoms): 2,110 to 6,771 s each on 4 vCPUs (AMD EPYC, Intel Xeon).", "r²SCAN relaxation, 128 runs (168 atoms): 144 to 1,174 s each on 16 vCPUs (AMD EPYC, Intel Xeon).", "HSE06 single point, 4 runs (168 atoms): 467 to 1,101 s each on 16 vCPUs (AMD EPYC)."]}